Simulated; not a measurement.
{"material": "amorphous Hf₅₅La₃₇Si₈ oxide", "family": "amorphous high-κ oxides", "design": {"base": "Hf", "second": "La", "second_percent": 37, "third": "Si", "third_percent": 8, "fourth": null, "fourth_percent": 0, "nitrogen": 0}, "nominal_atomic_percent": {"Hf": 19.54, "La": 13.14, "O": 64.48, "Si": 2.84}, "method": "One cell of this glass, which learned potentials quenched from the melt and DFT then relaxed. One cell's values scatter about the glass's. Springs kept the hot anions from pairing. So fast a quench leaves more disorder than a real glass has, and the composition may really crystallise or unmix. VASP then calculated the cells in r²SCAN+rVV10 at one k-point, without spin. A cell counts as relaxed if no force is over 0.15 eV/Å. A learned potential proposes how the ions follow a strain or a field, and directions in which it slides are pinned. That can leave one cell's modulus a fifth too high. The moduli are Voigt's averages, an upper bound. Neighbours are counted within 1.32 times the cation's usual distance to its three nearest anions, and their means are over the cations. The mean bond length averages each kind of bond's median. The formation energy is from the elements' crystals and molecules, whose runs had their own cutoff and k-meshes, with no correction. The electrons' responses are plain r²SCAN's. The spectrum is of independent electrons on a finer mesh, with the empty bands raised by HSE06's shift. Tauc's line is fitted where α is 30,000 to 200,000 per cm, and no gap is given where it ends well below the cells' lowest transitions. The index is at 633 nm, from ε∞ in a finite field, with that spectrum's dispersion.", "check_against_measurements": {"summary": "Against measurements on dense films and bulk glasses of oxides and oxynitrides, this method's mean error, and its root-mean-square error in a change, were: density 1% low and 5% (45 cases); Young's modulus 18% low and 21% (29 cases); index 1% high and 3% (34 cases); dielectric constant κ 3% low and 37% (76 cases); Tauc gap 13% low and 23% (31 cases, and 1 with no value). Over amorphous materials of all sorts, they were 1% high and 2% for 50 bond lengths, and 1% high and 13% for 53 coordination numbers. No formation energy or thermal conductivity was compared.", "properties": {"density": {"bar": "met", "least_change_taken_as_resolved": "12%"}, "Young's modulus": {"bar": "missed, with an error in a change of 21% (23% among films), against a bar of 11% and 64% for predicting no change", "least_change_taken_as_resolved": "26%"}, "refractive index": {"bar": "missed, with an error in a change of 4.1% among films, against a bar of 3.5% and 19% for predicting no change", "least_change_taken_as_resolved": "7%"}, "dielectric constant κ": {"bar": "missed, with an error in a change of 37% (45% among films), against a bar of 15% and 90% for predicting no change", "least_change_taken_as_resolved": "57%"}, "Tauc gap": {"bar": "missed, with an error in a change of 23%, against a bar of 9% and 39% for predicting no change", "least_change_taken_as_resolved": "26%"}, "mean bond length": {"bar": "missed, with an error in a change of 2.7% among films, against a bar of 2% and 22% for predicting no change", "least_change_taken_as_resolved": "4%"}, "mean coordination number": {"bar": "missed, with an error in a change of 13% (15% among films), against a bar of 10% and 69% for predicting no change", "least_change_taken_as_resolved": "17%"}}}, "known_limit": "In the comparison with measurements, five of nine films with much La or Zr had a calculated κ of 1.6 to 1.8 times the measured one, though two of LaLuO₃ had a third too little. So a rise in κ that comes from adding either may not be real.", "atoms_in_the_cell": {"Hf": 20, "La": 14, "O": 65, "Si": 2}, "density_g_per_cm3": 7.535, "youngs_modulus_gpa": 97.9, "mean_coordination": 6.222, "mean_bond_length_angstrom": 2.248, "formation_energy_ev_per_atom": -3.712, "static_dielectric_constant": 18.337, "refractive_index": 2.017, "tauc_gap_ev": 5.479, "bulk_modulus_gpa": 98.609, "shear_modulus_gpa": 36.68, "electronic_dielectric_constant": 3.958, "hse06_gap_between_levels_at_gamma_ev": 5.197, "failures": [], "structure_from_the_learned_potential": {"cubic_cell_side_angstrom": 11.381, "positions_angstrom": {"Hf": [[1.241, 6.508, 10.973], [3.175, 9.967, 6.98], [8.437, 8.085, 6.863], [9.119, 5.958, 9.119], [6.277, 9.434, 8.768], [6.084, 4.388, 3.413], [1.92, 0.283, 2.233], [8.777, 2.481, 4.779], [7.969, 3.01, 8.203], [11.088, 3.644, 10.537], [5.165, 1.638, 9.653], [3.056, 1.456, 5.693], [4.19, 9.711, 3.415], [10.883, 2.001, 7.062], [8.233, 4.965, 1.196], [4.762, 6.934, 6.116], [9.544, 10.681, 8.317], [4.726, 6.482, 1.32], [5.36, 3.554, 6.402], [0.961, 3.096, 3.966]], "La": [[2.364, 4.273, 8.086], [6.384, 0.082, 5.78], [5.897, 6.002, 9.23], [6.084, 1.158, 2.167], [3.567, 9.489, 11.008], [1.896, 7.125, 3.341], [1.529, 0.77, 9.522], [0.716, 8.254, 8.068], [11.265, 10.384, 4.795], [7.325, 8.3, 2.975], [9.846, 1.536, 1.583], [11.074, 9.704, 0.228], [3.32, 3.488, 0.635], [9.867, 5.619, 4.965]], "O": [[6.255, 7.757, 7.063], [4.705, 5.347, 11.116], [11.324, 0.166, 7.885], [4.948, 8.518, 1.735], [7.336, 1.696, 9.866], [1.744, 6.291, 8.989], [9.746, 3.763, 0.737], [5.241, 8.185, 9.935], [2.475, 0.583, 7.263], [11.297, 11.22, 2.286], [4.274, 4.949, 2.517], [10.466, 2.927, 3.524], [0.501, 2.885, 8.706], [1.655, 0.873, 4.249], [8.254, 7.48, 4.97], [7.759, 10.032, 7.243], [4.49, 5.322, 7.433], [7.838, 5.694, 10.807], [1.852, 11.029, 0.273], [3.416, 3.457, 5.929], [1.547, 4.463, 10.922], [9.456, 3.861, 9.302], [2.164, 9.593, 2.972], [7.697, 5.058, 7.928], [8.07, 1.178, 3.491], [6.95, 3.528, 1.705], [7.278, 2.547, 6.233], [5.12, 11.012, 9.796], [7.968, 7.693, 8.875], [7.776, 0.376, 0.767], [0.921, 5.084, 4.09], [3.301, 7.888, 7.004], [4.906, 1.54, 6.674], [0.296, 1.985, 11.379], [2.495, 9.929, 8.847], [1.433, 9.428, 6.042], [10.507, 9.327, 9.441], [1.091, 2.696, 5.955], [8.114, 4.296, 4.038], [7.782, 10.451, 9.727], [5.006, 1.976, 0.175], [10.989, 7.749, 3.851], [4.185, 7.793, 4.304], [9.731, 0.38, 10.481], [1.406, 8.447, 10.627], [9.412, 8.809, 1.922], [6.192, 10.206, 3.688], [5.68, 5.271, 5.176], [3.975, 11.338, 2.164], [3.918, 10.924, 5.096], [5.484, 2.642, 4.124], [3.31, 2.474, 9.521], [10.074, 9.345, 6.744], [10.747, 5.932, 10.372], [5.162, 10.164, 7.298], [2.714, 6.741, 1.11], [1.988, 2.433, 2.309], [6.627, 6.184, 2.157], [9.337, 6.246, 2.447], [0.168, 7.359, 1.356], [10.117, 0.991, 5.427], [5.892, 3.242, 8.463], [9.049, 1.315, 7.906], [9.753, 3.572, 6.37], [9.957, 6.68, 7.324]], "Si": [[10.31, 7.534, 2.376], [8.106, 0.417, 10.577]]}}, "structure_relaxed_by_dft": {"cubic_cell_side_angstrom": 11.336, "positions_angstrom": {"Hf": [[1.226, 6.485, 10.932], [3.17, 9.922, 6.964], [8.391, 8.007, 6.839], [9.091, 5.937, 9.108], [6.257, 9.367, 8.762], [6.009, 4.385, 3.392], [1.92, 0.307, 2.231], [8.75, 2.49, 4.751], [7.97, 3.03, 8.123], [11.04, 3.631, 10.538], [5.154, 1.636, 9.535], [3.067, 1.43, 5.668], [4.201, 9.689, 3.404], [10.831, 1.963, 7.042], [8.17, 4.928, 1.201], [4.722, 6.896, 6.107], [9.491, 10.613, 8.249], [4.735, 6.481, 1.251], [5.331, 3.546, 6.37], [1.039, 3.135, 3.996]], "La": [[2.284, 4.212, 7.958], [6.37, 0.087, 5.788], [5.865, 5.937, 9.174], [6.069, 1.167, 2.144], [3.537, 9.423, 10.981], [1.929, 7.127, 3.312], [1.52, 0.763, 9.496], [0.709, 8.201, 8.028], [11.244, 10.323, 4.766], [7.306, 8.286, 2.946], [9.824, 1.523, 1.615], [11.017, 9.678, 0.198], [3.337, 3.447, 0.599], [9.845, 5.588, 4.915]], "O": [[6.218, 7.684, 7.073], [4.666, 5.278, 11.049], [11.28, 0.14, 7.843], [4.976, 8.511, 1.759], [7.308, 1.682, 9.781], [1.645, 6.186, 8.926], [9.665, 3.705, 0.743], [5.238, 8.117, 9.965], [2.435, 0.568, 7.228], [11.264, 11.164, 2.298], [4.212, 5.005, 2.49], [10.477, 3.003, 3.579], [0.453, 2.856, 8.711], [1.636, 0.902, 4.257], [8.208, 7.438, 4.936], [7.711, 9.955, 7.207], [4.421, 5.257, 7.375], [7.779, 5.658, 10.768], [1.843, 10.974, 0.287], [3.407, 3.439, 5.759], [1.513, 4.46, 11.005], [9.405, 3.854, 9.293], [2.162, 9.587, 3.007], [7.684, 5.082, 7.86], [8.06, 1.18, 3.469], [6.847, 3.507, 1.683], [7.22, 2.543, 6.17], [5.118, 10.958, 9.716], [7.934, 7.664, 8.864], [7.766, 0.385, 0.756], [0.958, 5.129, 4.167], [3.282, 7.832, 7.043], [4.869, 1.55, 6.777], [0.338, 1.983, 0.054], [2.502, 9.904, 8.827], [1.46, 9.342, 6.002], [10.419, 9.255, 9.39], [1.078, 2.738, 5.998], [8.071, 4.281, 3.965], [7.773, 10.404, 9.687], [4.985, 1.927, 0.118], [10.96, 7.723, 3.836], [4.151, 7.793, 4.32], [9.726, 0.411, 10.428], [1.365, 8.414, 10.517], [9.394, 8.782, 1.903], [6.194, 10.184, 3.71], [5.68, 5.259, 5.163], [3.964, 11.299, 2.15], [3.935, 10.911, 5.089], [5.434, 2.616, 4.097], [3.286, 2.48, 9.437], [10.02, 9.297, 6.68], [10.671, 5.909, 10.405], [5.151, 10.065, 7.252], [2.758, 6.878, 1.031], [2.024, 2.444, 2.332], [6.598, 6.158, 2.154], [9.322, 6.205, 2.415], [0.202, 7.324, 1.348], [10.094, 0.993, 5.382], [5.903, 3.287, 8.431], [8.979, 1.274, 7.836], [9.639, 3.534, 6.424], [9.937, 6.641, 7.294]], "Si": [[10.29, 7.502, 2.357], [8.094, 0.431, 10.516]]}}, "run_times": ["melt and quench on the learned potential PET-MAD-S 1.6 (with VASP's single points, to correct its pressure), 6 runs (96 to 104 atoms): 6,427 to 9,553 s each on 4 vCPUs (AMD EPYC).", "r²SCAN+rVV10 relaxation in VASP, 6 runs (96 to 104 atoms): 455 to 2,980 s each on 16 vCPUs (AMD EPYC).", "r²SCAN response to a field in VASP, 4 runs (96 to 104 atoms): 1,336 to 5,346 s each on 16 vCPUs (AMD EPYC, Intel Xeon).", "r²SCAN+rVV10 force constants in VASP, 4 runs (96 to 104 atoms): 1,052 to 1,896 s each on 16 vCPUs (AMD EPYC, Intel Xeon).", "r²SCAN+rVV10 elastic constants in VASP, 6 runs (96 to 104 atoms): 1,514 to 2,636 s each on 16 vCPUs (AMD EPYC, Intel Xeon).", "HSE06 levels in VASP, 4 runs (96 to 104 atoms): 315 to 483 s each on 16 vCPUs (AMD EPYC).", "r²SCAN optical spectrum in VASP, 4 runs (96 to 104 atoms): 986 to 1,179 s each on 16 vCPUs (AMD EPYC)."]}